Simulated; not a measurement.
{"formula": "V2Pd9Al", "space_group": "P4/mmm", "property": "magnetic ground state among collinear orders", "method": {"name": "r²SCAN", "program": "dft", "known_error": "On metals of V to Ni other than oxides and halides in our tests, it told rightly whether a magnet has a net moment or is an antiferromagnet in 82 of 96, made strong magnets' net moments 14% too large on average, and gave moments to 13 of 22 that have no magnetic order. Its competing phases and elements may have used any of our builds. Put on one zero, their energies agreed within 0.13 meV per atom in nine of ten, but about one magnetic run in fifty ended in another state."}, "notes": ["The moments are spins alone, and a site's is that within a sphere whose radius is about 0.4 of its atom's shortest bond.", "Plain r²SCAN's moments in the antiferromagnetic metals that we tested were about right where the measured ones are large, but 1 to 2 μB too high where those are about 2 μB or less. Plain r²SCAN also gives moments, small or large, to many metals that have no magnetic order."], "caution": "Some of these results are doubtful; see the notes after them.", "structure": {"cell": {"a": 3.859, "c": 11.695}, "sites": [["V", "2g", 0, 0, 0.3292], ["Pd", "1c", 0.5, 0.5, 0], ["Pd", "2e", 0, 0.5, 0.5], ["Pd", "2h", 0.5, 0.5, 0.3337], ["Pd", "4i", 0, 0.5, 0.1678], ["Al", "1a", 0, 0, 0]], "relaxed_in": "r²SCAN", "starting_structure": "a calculated one from the Alexandria database"}, "values": {"magnetic_order": "antiferromagnetic", "kind_of_order_is_decided_in_this_method": true, "net_moment_μB_per_formula_unit": 0.0, "site_moments_μB": {"V": [1.67, -1.67]}, "list_of_orders": [{"order": "the ground state's order (spins opposed in all of the V–V pairs at 3.86 Å, all at 4.00 Å and all at 7.70 Å)", "energy_meV_per_magnetic_atom": -45}, {"order": "spins opposed in all of the V–V pairs at 3.86 Å, all at 4.00 Å and none at 7.70 Å", "energy_meV_per_magnetic_atom": -44}, {"order": "spins opposed in all of the V–V pairs at 3.86 Å, none at 4.00 Å and all at 7.70 Å", "energy_meV_per_magnetic_atom": -33}, {"order": "spins opposed in none of the V–V pairs at 3.86 Å, all at 4.00 Å and all at 7.70 Å", "energy_meV_per_magnetic_atom": -32}, {"order": "parallel spins", "energy_meV_per_magnetic_atom": 0}]}, "ground_state": {"method": "r²SCAN", "program": "dft", "energy_above_hull_meV_per_atom": 4}, "notes_on_the_results": {"notes": ["By their coarse meshes of k-points, the list's energies can be several meV off.", "Spins are opposed in all of the V–V pairs at 3.86 Å and in all at 4.00 Å.", "This is the lowest state found from 13 collinear starts. The list's distances and energies, per V, are from rougher runs with fewer k-points, on the structure relaxed from parallel spins. With the full k-points, and relaxed only where that promised a gain, this state lies 38 meV per V below parallel spins. Relaxing this order promised next to no gain, so its structure is the one to which the parallel start relaxed. The list leaves out further states, from −20 up."]}}